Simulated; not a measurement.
{"material": "amorphous Zr₀.₆Hf₀.₄O₂ on monolayer MoS₂", "family": "amorphous insulators on monolayer channels", "design": {"channel": "MoS2", "host": "Zr", "guest": "Hf", "share": 0.4, "nitrogen": 0}, "what": "one periodic stack of amorphous Zr₀.₆Hf₀.₄O₂ and monolayer MoS₂, with two interfaces", "formula": "Hf14Mo12Zr21H8O74S24", "method": "A stack is periodic, with one perfect trigonal prismatic sheet of 12 formula units between the two faces of a film of the insulator. The film was melted and quenched alone by the learned potential PET-MAD, with every mass set to 25 u, and four hydrogens on each face, which extra anions balance (two H₂O in an oxide). Restraints kept it within 21 Å, the anions apart, and each hydrogen on an anion near its face. That potential, with D3's dispersion, laid the sheet on the film and set the stack's height. Then r²SCAN+rVV10 relaxed its atoms for up to about eight steps at Γ, and r²SCAN at one other k-point lined up the sheet and the film's middle by the potentials at their atoms. The insulator's edges are medians over 6 cells of the glass alone, which PET-MAD quenched and r²SCAN relaxed. They are from PBE0 with 1/ε∞ of exact exchange, in one snapshot of PET-MAD's zero-point and 300 K vibrations. The sheet is cut from the 2H crystal, as r²SCAN+rVV10 relaxes that. Its edges are the free sheet's in HSE06, each moved as spin–orbit coupling moves r²SCAN's. The code is our DFT code, but for the crystal, the spin–orbit shifts and the glass's ε∞, which are VASP's.", "check_against_measurements": {"summary": "This method failed its check, against 20 barriers for holes by photoemission on MoS₂ and WS₂ of one or more layers. A change of insulator was 1.31 eV off (root mean square), where 0.5 was allowed and predicting no change gives 1.28. The values were 1.0 eV off, and the worst, one each of TiO₂ and ZnO, 2.5 eV. Three changes of channel on silica were 0.95 eV off, against 0.57. Six conduction edges by internal photoemission were from 0.4 eV too low to 1.4 eV too high. These figures are from before hydrogen was tethered to the anions in the melt. The channel's gap, which the barrier for electrons subtracts, is unchecked, as are the density, the permittivity and the bonds.", "properties": {}}, "caveats": ["The barriers rest on the dipoles of the film's faces, which the potential and the assumed amount of hydrogen set, and the standard errors leave that out. The potential feels no long-range field, and nothing keeps a film unpolarised. So a stack's barriers are for the film's middle, between faces whose own can differ by 2 eV. An insulator that is grown on a sheet may meet it quite differently, and its screening of the sheet's gap isn't included.", "A stack has a gap if r²SCAN gives it over 0.3 eV at its one k-point. The others are averaged in, and the mean is unsound if they are the majority.", "By our own rule, a cell is partly crystallised if its cations' strongest Bragg peak is over half a perfect crystal's. Glassy ones have 0.15 to 0.4 of it, and some lie between.", "The hybrid's gaps of these glasses can miss those of real films by about 2 eV either way. Silica's is 9.9 eV against a measured 8.9 (Afanas'ev and Stesmans, 2000).", "The quick quench leaves defects in some films, such as molecules of water, or silicon with under four anions."], "against_photoemission": "This very pair wasn't compared. In the check's ZrO₂ on monolayer MoS₂, the barrier for holes is 1.51 eV below one group's measured value. In the check's ZrO₂ on multilayer MoS₂, the barrier for holes is 0.23 eV above one group's measured value. Those two groups' measurements conflict by about 1.7 eV, once the calculated change with thickness is allowed for. This design may miss by another amount.", "this_stack": {"electron_barrier_ev": 1.655, "hole_barrier_ev": 1.889, "r2scan_gap_at_one_k_point_ev": 2.127}, "mean_of_all_stacks": {"electron_barrier_ev": 2.034, "hole_barrier_ev": 1.511, "percent_with_a_gap": 100.0}, "partly_crystallised": false, "strongest_bragg_peak_of_the_cations": 0.322, "closest_pair_across_without_hydrogen": {"atoms": "S–O", "angstrom": 3.01}, "hydrogens_on_no_anion": 0, "oxygens_with_two_or_more_hydrogens": 0, "quench_ps": 14.7, "structure_from_learned_potential": {"lattice_angstrom": [[11.0, 0.0, 0.0], [-5.5, 9.526, 0.0], [0.0, 0.0, 23.67]], "sites_fractional": [["Mo", 0.1616, 0.6746, 0.0596], ["S", 0.8292, 0.3415, 0.9945], ["S", 0.8288, 0.3421, 0.1254], ["Mo", 0.3271, 0.0079, 0.0598], ["S", 0.9958, 0.6749, 0.9937], ["S", 0.995, 0.6755, 0.1249], ["Mo", 0.1611, 0.1744, 0.0589], ["S", 0.8282, 0.8409, 0.9931], ["S", 0.8283, 0.8413, 0.1246], ["Mo", 0.328, 0.5074, 0.0594], ["S", 0.9949, 0.1752, 0.9931], ["S", 0.9949, 0.1742, 0.1247], ["Mo", 0.4944, 0.8406, 0.0601], ["S", 0.1623, 0.5088, 0.9939], ["S", 0.1622, 0.5084, 0.1251], ["Mo", 0.4941, 0.3416, 0.0589], ["S", 0.1615, 0.008, 0.9935], ["S", 0.16, 0.0082, 0.1248], ["Mo", 0.6622, 0.6745, 0.059], ["S", 0.3274, 0.3411, 0.9933], ["S", 0.3272, 0.3409, 0.1248], ["Mo", 0.8284, 0.0075, 0.0588], ["S", 0.495, 0.6745, 0.9944], ["S", 0.4954, 0.6738, 0.1249], ["Mo", 0.6612, 0.1749, 0.0599], ["S", 0.3283, 0.8415, 0.9942], ["S", 0.3274, 0.841, 0.1253], ["Mo", 0.8288, 0.5082, 0.0594], ["S", 0.4932, 0.1737, 0.9943], ["S", 0.4943, 0.1767, 0.1248], ["Mo", 0.9947, 0.8413, 0.059], ["S", 0.6621, 0.5078, 0.9934], ["S", 0.6615, 0.5083, 0.1248], ["Mo", 0.9957, 0.3416, 0.0596], ["S", 0.6593, 0.0071, 0.9947], ["S", 0.6631, 0.0082, 0.125], ["O", 0.6905, 0.2057, 0.6048], ["O", 0.6763, 0.3292, 0.7144], ["O", 0.0297, 0.4227, 0.7119], ["O", 0.5624, 0.0552, 0.7894], ["Hf", 0.4317, 0.4904, 0.4108], ["Hf", 0.3967, 0.581, 0.7936], ["O", 0.7382, 0.6044, 0.6886], ["Hf", 0.3797, 0.755, 0.6864], ["O", 0.3666, 0.6324, 0.4148], ["O", 0.4303, 0.4578, 0.5069], ["Hf", 0.4308, 0.8435, 0.4892], ["Zr", 0.0135, 0.0595, 0.5722], ["O", 0.3181, 0.3967, 0.8312], ["O", 0.524, 0.7585, 0.6267], ["Zr", 0.4574, 0.0789, 0.5915], ["O", 0.7465, 0.3023, 0.3677], ["Zr", 0.4215, 0.0618, 0.7324], ["O", 0.2044, 0.6756, 0.6403], ["Zr", 0.3055, 0.231, 0.498], ["O", 0.2134, 0.5842, 0.8027], ["O", 0.4833, 0.7311, 0.8605], ["O", 0.2392, 0.4417, 0.6033], ["O", 0.2377, 0.7937, 0.4428], ["Hf", 0.8264, 0.2988, 0.6786], ["O", 0.7934, 0.4934, 0.8193], ["O", 0.5186, 0.0409, 0.2332], ["O", 0.0072, 0.4291, 0.5025], ["O", 0.74, 0.3592, 0.4951], ["Zr", 0.2472, 0.2131, 0.7948], ["O", 0.4812, 0.2327, 0.5378], ["Hf", 0.9407, 0.1682, 0.8338], ["O", 0.3308, 0.555, 0.7092], ["Zr", 0.6265, 0.4485, 0.5351], ["Hf", 0.1739, 0.3614, 0.6837], ["O", 0.3309, 0.6553, 0.5328], ["Zr", 0.6748, 0.9737, 0.6164], ["O", 0.1583, 0.4793, 0.3224], ["O", 0.8238, 0.9059, 0.6365], ["O", 0.6417, 0.6629, 0.3982], ["O", 0.476, 0.0167, 0.4382], ["Zr", 0.826, 0.711, 0.6173], ["O", 0.8433, 0.2811, 0.7838], ["O", 0.7432, 0.5661, 0.4677], ["O", 0.8387, 0.2668, 0.2732], ["O", 0.3211, 0.3201, 0.7148], ["O", 0.162, 0.0429, 0.348], ["Zr", 0.6288, 0.921, 0.8181], ["Zr", 0.5318, 0.3988, 0.6966], ["Zr", 0.9298, 0.5591, 0.4677], ["O", 0.9304, 0.8547, 0.7393], ["O", 0.7567, 0.1589, 0.4602], ["O", 0.6661, 0.6732, 0.5492], ["Zr", 0.2187, 0.6586, 0.3779], ["O", 0.8866, 0.9463, 0.4263], ["O", 0.4795, 0.1447, 0.3467], ["O", 0.2253, 0.0449, 0.4511], ["O", 0.0568, 0.6692, 0.5349], ["Zr", 0.1334, 0.8752, 0.5116], ["O", 0.0182, 0.3731, 0.8642], ["O", 0.9762, 0.7641, 0.4497], ["Hf", 0.7813, 0.7639, 0.4726], ["O", 0.6573, 0.2297, 0.8907], ["Hf", 0.0838, 0.112, 0.4054], ["O", 0.7476, 0.7659, 0.8339], ["Zr", 0.0126, 0.4943, 0.7903], ["O", 0.0698, 0.1577, 0.6481], ["O", 0.7972, 0.107, 0.6816], ["O", 0.8136, 0.0078, 0.7776], ["O", 0.3181, 0.9065, 0.5449], ["Hf", 0.8361, 0.2622, 0.5368], ["O", 0.0318, 0.8173, 0.6363], ["O", 0.29, 0.8489, 0.7319], ["O", 0.0869, 0.1199, 0.8509], ["O", 0.7924, 0.5293, 0.5847], ["O", 0.8439, 0.0879, 0.5597], ["O", 0.7665, 0.0524, 0.8774], ["Zr", 0.634, 0.1386, 0.2975], ["O", 0.9896, 0.6559, 0.7577], ["Zr", 0.4439, 0.5801, 0.5776], ["O", 0.0889, 0.1672, 0.4994], ["O", 0.5114, 0.4532, 0.6164], ["O", 0.4938, 0.3288, 0.4371], ["O", 0.2694, 0.8208, 0.3301], ["O", 0.9338, 0.8611, 0.5394], ["O", 0.4091, 0.4561, 0.3281], ["Hf", 0.098, 0.8305, 0.7141], ["Hf", 0.7424, 0.0072, 0.4139], ["Hf", 0.9258, 0.0248, 0.7092], ["O", 0.0057, 0.5323, 0.3913], ["O", 0.6515, 0.9988, 0.3418], ["Zr", 0.299, 0.9843, 0.3766], ["O", 0.6234, 0.8459, 0.4666], ["O", 0.0677, 0.2119, 0.7535], ["O", 0.2093, 0.069, 0.5611], ["Zr", 0.6652, 0.2835, 0.8122], ["O", 0.958, 0.376, 0.6087], ["O", 0.516, 0.7852, 0.7542], ["O", 0.2497, 0.3043, 0.4207], ["Zr", 0.6024, 0.2261, 0.4286], ["Zr", 0.9422, 0.3413, 0.3424], ["Hf", 0.1328, 0.5518, 0.5734], ["O", 0.5633, 0.5344, 0.7667], ["O", 0.4987, 0.9726, 0.662], ["O", 0.4323, 0.1729, 0.6619], ["O", 0.2152, 0.0289, 0.746], ["O", 0.9514, 0.1794, 0.3752], ["Zr", 0.7803, 0.6475, 0.7748], ["O", 0.4586, 0.2326, 0.7856], ["O", 0.5627, 0.979, 0.5496], ["H", 0.3838, 0.3646, 0.3138], ["H", 0.2332, 0.4603, 0.3119], ["H", 0.6898, 0.6332, 0.3726], ["H", 0.4395, 0.9683, 0.2134], ["H", 0.6856, 0.1629, 0.9024], ["H", 0.8319, 0.839, 0.8514], ["H", 0.493, 0.7065, 0.8989], ["H", 0.1087, 0.4185, 0.8826]]}, "structure_after_r2scan": {"lattice_angstrom": [[11.0, 0.0, 0.0], [-5.5, 9.526, 0.0], [0.0, 0.0, 23.67]], "sites_fractional": [["Mo", 0.1577, 0.7049, 0.062], ["S", 0.8246, 0.3718, 0.9963], ["S", 0.8249, 0.3723, 0.1284], ["Mo", 0.3245, 0.0391, 0.0626], ["S", 0.9913, 0.7048, 0.9958], ["S", 0.9912, 0.7053, 0.1279], ["Mo", 0.1579, 0.2052, 0.0619], ["S", 0.8249, 0.8716, 0.9955], ["S", 0.8252, 0.8723, 0.1278], ["Mo", 0.3241, 0.5381, 0.0623], ["S", 0.9913, 0.2053, 0.9957], ["S", 0.991, 0.2048, 0.1278], ["Mo", 0.4914, 0.8723, 0.0627], ["S", 0.1579, 0.5383, 0.9961], ["S", 0.1574, 0.5382, 0.1282], ["Mo", 0.4909, 0.3721, 0.0622], ["S", 0.1587, 0.0388, 0.996], ["S", 0.1572, 0.0386, 0.1281], ["Mo", 0.6587, 0.7053, 0.062], ["S", 0.3245, 0.372, 0.9959], ["S", 0.3239, 0.3715, 0.1282], ["Mo", 0.8249, 0.0384, 0.0615], ["S", 0.4913, 0.7052, 0.9969], ["S", 0.4917, 0.705, 0.1283], ["Mo", 0.6578, 0.2057, 0.0626], ["S", 0.325, 0.8726, 0.9964], ["S", 0.3236, 0.8711, 0.128], ["Mo", 0.8247, 0.5384, 0.062], ["S", 0.4905, 0.2053, 0.9967], ["S", 0.4912, 0.2064, 0.1284], ["Mo", 0.9915, 0.8719, 0.0618], ["S", 0.6579, 0.5382, 0.996], ["S", 0.6583, 0.5388, 0.128], ["Mo", 0.9911, 0.3717, 0.0621], ["S", 0.6567, 0.0385, 0.9971], ["S", 0.66, 0.039, 0.1279], ["O", 0.6925, 0.1951, 0.6013], ["O", 0.6784, 0.318, 0.713], ["O", 0.0257, 0.4107, 0.7096], ["O", 0.5623, 0.0475, 0.7884], ["Hf", 0.435, 0.4791, 0.4103], ["Hf", 0.4014, 0.5731, 0.7912], ["O", 0.74, 0.5945, 0.6896], ["Hf", 0.3818, 0.7462, 0.6848], ["O", 0.3707, 0.6228, 0.4131], ["O", 0.4352, 0.4483, 0.5068], ["Hf", 0.4331, 0.8325, 0.4877], ["Zr", 0.0153, 0.0478, 0.5726], ["O", 0.3197, 0.3906, 0.8304], ["O", 0.527, 0.7498, 0.6252], ["Zr", 0.4591, 0.0681, 0.5896], ["O", 0.7494, 0.2909, 0.3673], ["Zr", 0.4237, 0.0535, 0.7306], ["O", 0.2093, 0.6606, 0.637], ["Zr", 0.3066, 0.2221, 0.4981], ["O", 0.2164, 0.5764, 0.7954], ["O", 0.4743, 0.7219, 0.8589], ["O", 0.2391, 0.4275, 0.6011], ["O", 0.2383, 0.7807, 0.441], ["Hf", 0.8255, 0.2919, 0.6732], ["O", 0.7827, 0.4843, 0.8187], ["O", 0.5074, 0.0335, 0.2344], ["O", 0.0117, 0.4183, 0.4979], ["O", 0.7448, 0.3508, 0.494], ["Zr", 0.2474, 0.2055, 0.7942], ["O", 0.4847, 0.2215, 0.5352], ["Hf", 0.9386, 0.1601, 0.8337], ["O", 0.3367, 0.5461, 0.7057], ["Zr", 0.63, 0.4386, 0.5354], ["Hf", 0.175, 0.3534, 0.6826], ["O", 0.3359, 0.6446, 0.531], ["Zr", 0.6775, 0.9653, 0.615], ["O", 0.1621, 0.4681, 0.3207], ["O", 0.8271, 0.8981, 0.6363], ["O", 0.6461, 0.6529, 0.3981], ["O", 0.4744, 0.0064, 0.4379], ["Zr", 0.8269, 0.7004, 0.618], ["O", 0.8455, 0.2745, 0.7879], ["O", 0.7484, 0.5587, 0.4688], ["O", 0.8382, 0.2551, 0.2721], ["O", 0.3201, 0.3095, 0.7139], ["O", 0.1643, 0.0333, 0.3479], ["Zr", 0.6275, 0.912, 0.818], ["Zr", 0.5323, 0.3876, 0.697], ["Zr", 0.9337, 0.55, 0.4646], ["O", 0.9301, 0.8493, 0.7402], ["O", 0.7547, 0.1446, 0.4586], ["O", 0.6691, 0.6635, 0.5496], ["Zr", 0.224, 0.6493, 0.3753], ["O", 0.8906, 0.9375, 0.4264], ["O", 0.4816, 0.1355, 0.3474], ["O", 0.2274, 0.0355, 0.451], ["O", 0.056, 0.6565, 0.5334], ["Zr", 0.1343, 0.8639, 0.5106], ["O", 0.0336, 0.3697, 0.862], ["O", 0.9802, 0.7553, 0.4478], ["Hf", 0.783, 0.7547, 0.4727], ["O", 0.649, 0.219, 0.8911], ["Hf", 0.0861, 0.1026, 0.4053], ["O", 0.7352, 0.7595, 0.8321], ["Zr", 0.0155, 0.4855, 0.7886], ["O", 0.0704, 0.1499, 0.6474], ["O", 0.8006, 0.1028, 0.6795], ["O", 0.8116, 0.0035, 0.7762], ["O", 0.3187, 0.8946, 0.5432], ["Hf", 0.8411, 0.2525, 0.5334], ["O", 0.0323, 0.8071, 0.6378], ["O", 0.2894, 0.8407, 0.7281], ["O", 0.0864, 0.1129, 0.8499], ["O", 0.7915, 0.516, 0.5873], ["O", 0.8469, 0.0777, 0.5582], ["O", 0.7655, 0.0405, 0.8775], ["Zr", 0.6345, 0.1295, 0.297], ["O", 0.9909, 0.6504, 0.7606], ["Zr", 0.4455, 0.568, 0.5785], ["O", 0.09, 0.156, 0.4992], ["O", 0.5128, 0.4413, 0.6161], ["O", 0.4978, 0.3217, 0.4356], ["O", 0.2761, 0.814, 0.3286], ["O", 0.9363, 0.8489, 0.5393], ["O", 0.4133, 0.442, 0.3281], ["Hf", 0.0972, 0.8238, 0.7162], ["Hf", 0.7464, 0.9972, 0.4115], ["Hf", 0.9258, 0.0193, 0.7092], ["O", 0.0095, 0.5246, 0.3879], ["O", 0.6516, 0.9885, 0.3403], ["Zr", 0.2999, 0.9736, 0.3763], ["O", 0.6271, 0.8372, 0.4648], ["O", 0.0685, 0.2048, 0.7529], ["O", 0.2114, 0.0588, 0.561], ["Zr", 0.6651, 0.2747, 0.8123], ["O", 0.9603, 0.3682, 0.6048], ["O", 0.5175, 0.778, 0.7526], ["O", 0.2519, 0.2949, 0.4216], ["Zr", 0.6029, 0.2156, 0.4282], ["Zr", 0.9451, 0.3324, 0.3404], ["Hf", 0.1368, 0.5409, 0.5698], ["O", 0.5629, 0.5282, 0.7646], ["O", 0.5015, 0.9643, 0.6604], ["O", 0.4344, 0.1636, 0.6598], ["O", 0.2183, 0.0216, 0.7476], ["O", 0.9535, 0.1697, 0.3742], ["Zr", 0.7795, 0.6421, 0.7753], ["O", 0.4626, 0.2295, 0.7817], ["O", 0.5632, 0.9662, 0.5482], ["H", 0.3918, 0.3528, 0.3123], ["H", 0.2366, 0.4481, 0.3107], ["H", 0.6938, 0.6229, 0.3721], ["H", 0.4134, 0.958, 0.2281], ["H", 0.6773, 0.1544, 0.9055], ["H", 0.811, 0.8205, 0.8571], ["H", 0.482, 0.6983, 0.8977], ["H", 0.1289, 0.4113, 0.8758]]}, "definitions": "The barrier for holes is the channel's valence edge less the insulator's, and that for electrons is the insulator's conduction edge less the channel's. By our own rule, the glass's valence edge passes over one filled level for every 20 anions, which in oxides usually puts it 0.2 to 0.7 eV under the highest, and with nitrogen can put it further. Its conduction edge passes over up to as many empty levels that are spread over fewer than ten atoms.", "run_times": ["r²SCAN and HSE06 on the channel in our DFT code, 2 runs (3 to 12 atoms): 8 to 30 s each on 16 vCPUs (AMD EPYC, Intel Xeon).", "melt, quench and vibrations of the glass with PET-MAD, 6 runs (99 atoms): 1,718 to 1,877 s each on 4 vCPUs (AMD EPYC).", "r²SCAN relaxation of the glass in our DFT code, 6 runs (99 atoms): 141 to 843 s each on 16 vCPUs (AMD EPYC, Intel Xeon).", "levels of the glass in our DFT code, once with HSE06 and twice with dielectric-dependent PBE0, 6 runs (99 atoms): 269 to 452 s each on 16 vCPUs (AMD EPYC).", "melt and quench of the film with PET-MAD, 16 runs (117 atoms): 1,356 to 2,166 s each on 4 vCPUs (AMD EPYC).", "relaxation of the sheet on the film with PET-MAD and D3, 16 runs (153 atoms): 486 to 615 s each on 4 vCPUs (AMD EPYC).", "r²SCAN+rVV10 relaxation of the stack in our DFT code, 16 runs (153 atoms): 66 to 171 s each on 16 vCPUs (AMD EPYC, Intel Xeon)."]}